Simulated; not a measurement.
{"step": "Si–Si + HCl → Si–Cl + H–Si", "site": "a vacancy of O", "place": "5.9 Å into the amorphous SiO₂ from interface 1, Si(001) under SiO₂", "stack": "SiO₂ on Si(001)", "series": ["the reactions of one O vacancy (at O201, a vacancy of O) in a stack of SiO₂ on Si(001), by the reagent", "the step Si–Si + HCl → Si–Cl + H–Si, at the O vacancy of amorphous SiO₂ in a stack of SiO₂ on Si(001), by its depth at interface 1, Si(001) under SiO₂"], "model": "The clean cell has 258 atoms and is 12.2 × 12.2 Å in the plane. It repeats 18 Å of Si and 12 Å of amorphous SiO₂, with no vacuum. In the plane the Si has r²SCAN's lattice constant (a = 5.444 Å). The film is one small, fully bonded network of about 2.3 g/cm³, which stands in for the glass. The channel's atoms with one, two and three bonds to O number 2, 6 and 2 at interface 1, and 4, 5 and 2 at interface 2. The cell is one of 48 networks that were annealed by switching bonds under a model of springs, with six H atoms on chosen sorts of site. The learned potential PET-MAD relaxed the lowest, and r²SCAN chose among eight for a low energy, a clean gap, a small field in the channel and a usual density. The cell was aged until 47 anneals and pushes with PET-MAD proposed nothing that r²SCAN put 0.01 eV lower. r²SCAN then relaxed its atoms and its period. A real interface has many local structures, and this is only one.", "method": "Plane-wave PAW DFT in our DFT code, with waves that fade out about a cutoff of 510 eV and end at 561, the one k-point (¼, ¼, ¼) and 0.01 eV of Gaussian smearing. A model of springs sketched routes for this step, with its possible partners and the sides from which they meet. A learned potential followed those, and proposed 2 routes. The meta-GGA r²SCAN took a single point at each one's top, and relaxed the ends of each, with all atoms free in a fixed lattice. It ran a climbing-image nudged elastic band of five inner images on 1 of them. The screened hybrid HSE06 then relaxed that route's ends and band again. The values in the double range-separated hybrid HISS are single points on HSE06's structures. The values in r²SCAN+rVV10 and the GGA RPBE are single points on r²SCAN's structures. The periodic images of each stage's fitted dipole are removed by this study's own model of layered dielectrics. Every functional's start, top and end were solved with a search for lower electronic states. This is one step at one site of one model, and another mechanism can be lower. The energies have no vibrations, tunnelling or temperature.", "known_errors": "Against 10 measured activation energies of H₂'s reaction with dangling bonds and of the H's loss, with zero-point terms, HSE06 was 0.35 eV off on average (16% of their size). That missed our marks, but beat predicting no change between like cases. The others' mean misses were: HISS 0.36 eV (17%), r²SCAN 0.39 eV (18%). At the Si and Ge of a channel, its barriers counted from H₂ in the gas were on average 0.33 eV too low (21%), and its energies to free an H atom 0.48 eV too high (18%). Some of the measured barriers count from H₂ dissolved in the oxide, which could move that first error by 0.1 eV (6%) either way. Those are all in Si, SiGe, SiC or SiO₂, and no other material's, passivant's or step's energy was checked. In 162 cases drawn at random, a wider search from another seed found a top over 0.1 eV lower in r²SCAN for 11, by up to 1.05 eV (65% of its barrier). In 124 cases, VASP's r²SCAN barrier on the same structures differed by 0.01 eV on average (0.9%). A site alone was relaxed once from the clean stack's structure, with no search for lower forms. ", "notes": ["In HSE06 the program warned that an end may lie above its minimum, which would make the barrier from it too low.", "In HSE06 and r²SCAN an atom over 5 Å away moves by over 0.4 Å between the ends, so the energies may include a change in the stack itself."], "conventions": "The reaction energy is the end's less the start's. Each is this route's own local minimum, with the reactants or the products side by side, and their lowest form can lie well under it. Atoms keep their numbers in the clean stack, but for added ones and the site's own H, which follow those, and z runs across the layers. Each near atom is given in one periodic image, so a bond may cross the cell's edge. An IAO charge is an atom's charge in our DFT code's intrinsic atomic orbitals.", "bonds_in_HSE06": {"broken": ["Si146–Si164", "Cl259–H260"], "formed": ["Si146–H260", "Si164–Cl259"]}, "barrier_eV": {"HSE06": 2.04, "HISS": 2.12, "r²SCAN": 1.94, "r²SCAN+rVV10": 1.95, "RPBE": 2.05}, "reverse_barrier_eV": {"HSE06": 1.56, "HISS": 1.7, "r²SCAN": 1.51, "r²SCAN+rVV10": 1.52, "RPBE": 1.39}, "reaction_energy_eV": {"HSE06": 0.47, "HISS": 0.42, "r²SCAN": 0.43, "r²SCAN+rVV10": 0.43, "RPBE": 0.65}, "eV over the neutral site alone and HCl in the gas": {"start": {"HSE06": 0.63, "HISS": 0.52, "r²SCAN": 0.37, "r²SCAN+rVV10": 0.08, "RPBE": 1.21}, "top": {"HSE06": 2.67, "HISS": 2.64, "r²SCAN": 2.31, "r²SCAN+rVV10": 2.03, "RPBE": 3.26}, "end": {"HSE06": 1.1, "HISS": 0.94, "r²SCAN": 0.79, "r²SCAN+rVV10": 0.5, "RPBE": 1.86}}, "agreement_of_the_functionals": {"spread_of_the_barrier": "0.18 eV, or 9% of HSE06's barrier", "all_give_the_reaction_energy_one_sign": true}, "paths": {"HSE06": {"distance_along_it_angstrom": [0.0, 0.32, 1.99, 3.86, 5.25, 5.4, 7.53], "uncorrected_energy_eV": [0.0, 0.0, 0.34, 2.04, 1.27, 1.16, 0.47], "lengths_angstrom": {"Si146–Si164": [2.36, 2.36, 2.38, 2.75, 3.01, 3.02, 3.7], "Si146–H260": [3.66, 3.71, 2.85, 1.8, 1.57, 1.56, 1.46], "Si164–Cl259": [4.43, 4.5, 3.78, 2.92, 2.54, 2.4, 2.04], "Cl259–H260": [1.28, 1.28, 1.28, 1.79, 2.66, 2.62, 2.64]}}, "r²SCAN": {"distance_along_it_angstrom": [0.0, 1.2, 2.37, 3.56, 4.64, 6.0, 7.03], "uncorrected_energy_eV": [0.0, 0.19, 0.76, 1.94, 1.17, 0.6, 0.43], "lengths_angstrom": {"Si146–Si164": [2.36, 2.37, 2.43, 2.76, 3.01, 3.43, 3.72], "Si146–H260": [3.65, 3.06, 2.52, 1.82, 1.56, 1.46, 1.46], "Si164–Cl259": [4.39, 4.01, 3.38, 2.94, 2.53, 2.1, 2.05], "Cl259–H260": [1.28, 1.29, 1.29, 1.8, 2.55, 2.58, 2.65]}}}, "hydrogen's_vibrations_in_r²SCAN": {"moving_atoms_with_all_others_held": ["H260"], "harmonic_modes_per_cm": {"start": [223, 401, 2848], "top": ["782i", 946, 1607], "end": [869, 953, 2331]}, "zero_point_energy_to_add_eV": {"barrier": {"H": -0.057, "D": -0.04}, "reverse_barrier": {"H": -0.099, "D": -0.07}, "reaction_energy": {"H": 0.042, "D": 0.03}}}, "rates": {"about": "Estimates as (kT/h) exp(−barrier/kT), with any zero-point term above, and with no entropy or tunnelling. They are for atoms that already lie as at that end, so the supply of a reactant isn't in them. A barrier under 0.15 eV has none, nor has a path with no top between its ends, or an end that is held or that lies over a dip. The isotope ratio is from the harmonic partition functions of the modes above. An error of 0.1 eV is a factor of 18 at 125 °C, and of 6 at 400 °C.", "forward at 125 °C": {"log10_per_second": {"HSE06": -12.2, "HISS": -13.2, "r²SCAN": -10.9, "r²SCAN+rVV10": -11.0, "RPBE": -12.3}, "spread_in_decades": 2.3, "rate_over_that_with_D_for_every_moving_H": 2.3}, "forward at 400 °C": {"log10_per_second": {"HSE06": -1.7, "HISS": -2.3, "r²SCAN": -1.0, "r²SCAN+rVV10": -1.0, "RPBE": -1.8}, "spread_in_decades": 1.3, "rate_over_that_with_D_for_every_moving_H": 1.9}, "reverse at 125 °C": {"log10_per_second": {"HSE06": -5.6, "HISS": -7.3, "r²SCAN": -4.9, "r²SCAN+rVV10": -5.1, "RPBE": -3.4}, "spread_in_decades": 3.9, "rate_over_that_with_D_for_every_moving_H": 2.5}, "reverse at 400 °C": {"log10_per_second": {"HSE06": 2.2, "HISS": 1.2, "r²SCAN": 2.6, "r²SCAN+rVV10": 2.5, "RPBE": 3.5}, "spread_in_decades": 2.3, "rate_over_that_with_D_for_every_moving_H": 1.8}}, "electrons_in_HSE06": {"gap of Si, eV": 1.13, "start": {"iao_charges": {"Cl259": -0.17, "H260": 0.23, "Si146": 1.38, "Si164": 1.4}, "localised orbitals over the valence edge of Si": [{"eV": -3.22, "spin": "both", "filling": 1.0, "largest_shares": {"Cl259": 0.46}}, {"eV": -2.77, "spin": "both", "filling": 1.0, "largest_shares": {"Si146": 0.21, "Si164": 0.21, "O214": 0.1, "O245": 0.07}}]}, "top": {"iao_charges": {"Cl259": -0.5, "H260": 0.0, "Si146": 1.58, "Si164": 1.59}, "localised orbitals over the valence edge of Si": [{"eV": -2.14, "spin": "both", "filling": 1.0, "largest_shares": {"Cl259": 0.39}}, {"eV": -2.04, "spin": "both", "filling": 1.0, "largest_shares": {"Cl259": 0.65}}]}, "end": {"iao_charges": {"Cl259": -0.28, "H260": -0.21, "Si146": 1.57, "Si164": 1.67}, "localised orbitals over the valence edge of Si": [{"eV": -3.11, "spin": "both", "filling": 1.0, "largest_shares": {"Cl259": 0.42, "O244": 0.13}}]}}, "ends_in_HSE06": {"start": [{"atom": "Cl259", "bonds_angstrom": {"H260": 1.28}}, {"atom": "H260", "bonds_angstrom": {"Cl259": 1.28}}, {"atom": "Si146", "bonds_angstrom": {"O244": 1.627, "O214": 1.632, "O219": 1.634, "Si164": 2.356}, "bond_angles_degrees": [97.7, 101.1, 105.4, 106.0, 113.8, 132.9]}, {"atom": "Si164", "bonds_angstrom": {"O226": 1.621, "O245": 1.621, "O248": 1.635, "Si146": 2.356}, "bond_angles_degrees": [100.7, 107.7, 108.2, 109.2, 110.4, 120.0]}], "end": [{"atom": "Cl259", "bonds_angstrom": {"Si164": 2.041}}, {"atom": "H260", "bonds_angstrom": {"Si146": 1.456}}, {"atom": "Si146", "bonds_angstrom": {"H260": 1.456, "O214": 1.61, "O244": 1.61, "O219": 1.626}, "bond_angles_degrees": [105.6, 106.1, 107.2, 107.8, 115.2, 115.3]}, {"atom": "Si164", "bonds_angstrom": {"O248": 1.598, "O245": 1.614, "O226": 1.622, "Cl259": 2.041}, "bond_angles_degrees": [96.8, 100.1, 105.4, 105.6, 121.9, 129.0]}]}, "near_atoms_in_HSE06_angstrom": {"start": {"H260": [-1.82, -0.75, 1.17], "Si164": [0.0, 1.64, 0.09], "Cl259": [-2.6, -1.77, 1.23], "Si146": [1.61, -0.08, 0.09], "O244": [0.75, -1.19, 0.91], "O245": [-1.08, 1.74, -1.11], "O248": [-0.8, 1.3, 1.48], "O219": [2.37, -0.89, -1.11], "O214": [2.8, 0.61, 0.97], "O226": [0.71, 3.09, 0.23], "Si175": [0.63, -2.79, 0.8], "Si156": [-1.91, 1.05, -2.31], "O186": [-0.2, -3.27, -0.49], "O198": [-2.52, -0.35, -1.75], "Si161": [-1.44, 1.38, 2.96], "O203": [-0.97, 0.76, -3.57], "O222": [1.43, -0.32, -3.36], "Si151": [2.23, -1.48, -2.61], "O187": [-1.67, -0.09, 3.54], "O228": [0.01, -3.33, 2.17], "Si153": [0.38, 0.37, -4.33], "O254": [-4.24, 0.84, 0.8], "Si142": [3.97, 1.57, 0.38], "O200": [3.61, 1.97, -1.14], "O208": [-3.54, -2.79, -1.37], "Si152": [1.17, 4.41, -0.6], "O243": [2.11, 4.01, -1.83], "O205": [-1.79, -2.66, 4.05], "O258": [-5.05, -3.33, 0.79]}, "top, those over 0.1 Å from the start": {"H260": [0.0, 0.0, 0.0], "Si164": [-0.2, 1.68, 0.14], "Cl259": [-1.44, -0.94, 0.46], "Si146": [1.78, -0.22, 0.15], "O244": [1.28, -1.34, 1.16], "O245": [-1.31, 1.79, -1.02], "O248": [-0.69, 1.66, 1.65], "O214": [2.78, 0.83, 0.82], "O226": [0.82, 2.91, -0.04], "Si175": [0.76, -2.86, 0.86], "Si156": [-1.96, 1.13, -2.35], "O186": [-0.01, -3.29, -0.48], "O198": [-2.71, -0.24, -2.03], "O203": [-0.83, 0.92, -3.45], "Si142": [4.05, 1.71, 0.29], "O200": [3.76, 2.17, -1.21], "O208": [-3.43, -2.72, -1.24], "Si152": [1.19, 4.37, -0.69], "O243": [2.16, 4.13, -1.94], "O205": [-1.87, -2.67, 3.92], "O258": [-4.96, -3.3, 0.86]}, "end, those over 0.1 Å from the start": {"H260": [1.26, 0.48, -0.84], "Si164": [-0.82, 1.81, 0.25], "Cl259": [-0.97, -0.22, 0.4], "Si146": [2.15, -0.37, -0.07], "O244": [1.42, -1.36, 0.98], "O245": [-1.69, 2.07, -1.07], "O248": [-1.37, 2.14, 1.71], "O219": [2.92, -1.3, -1.16], "O214": [3.1, 0.58, 0.81], "O226": [0.51, 2.73, 0.08], "Si175": [0.84, -2.85, 0.81], "Si156": [-1.97, 1.18, -2.41], "O186": [-0.07, -3.12, -0.49], "O198": [-2.55, -0.27, -2.03], "Si161": [-1.74, 1.57, 3.18], "O203": [-0.64, 0.98, -3.28], "O222": [1.58, -0.46, -3.23], "Si151": [2.44, -1.69, -2.65], "O187": [-1.8, -0.03, 3.42], "O228": [0.02, -3.22, 2.13], "Si153": [0.56, 0.35, -4.15], "O254": [-4.09, 0.8, 0.98], "Si142": [4.21, 1.65, 0.31], "O200": [3.91, 2.1, -1.19], "O208": [-3.26, -2.68, -1.16], "Si152": [1.04, 4.12, -0.62], "O243": [1.99, 3.76, -1.86], "O205": [-1.85, -2.58, 3.87], "O258": [-4.91, -3.34, 0.89]}}, "run_times": ["r²SCAN relaxation in our DFT code (258 atoms): 66 s on 16 vCPUs (AMD EPYC).", "r²SCAN single point with a search for lower states in our DFT code, 5 runs (257 to 259 atoms): 119 to 692 s each on 16 vCPUs (AMD EPYC, Intel Xeon).", "sketches of the reaction's routes from a model of springs: 6 s on 2 vCPUs (AMD EPYC).", "searches for saddles and their ends with a learned potential, and not DFT (259 atoms): 66 s on one shared H100.", "r²SCAN single point in our DFT code, 2 runs (259 atoms): 53 to 83 s each on 16 vCPUs (AMD EPYC 9755, Intel Xeon).", "r²SCAN relaxation of a reaction's end in our DFT code, 5 runs (257 to 259 atoms): 132 to 296 s each on 16 vCPUs (AMD EPYC, Intel Xeon).", "r²SCAN elastic band in our DFT code (259 atoms): 765 s on 16 vCPUs (AMD EPYC).", "HSE06 relaxation in our DFT code (258 atoms): 20 s on one H100.", "HSE06 single point with a search for lower states in our DFT code (258 atoms): 34 s on one H200.", "HSE06 relaxation of a reaction's end in our DFT code, 3 runs (257 to 259 atoms): 289 to 625 s each on 16 vCPUs (AMD EPYC, Intel Xeon).", "HSE06 elastic band in our DFT code (259 atoms): 2,331 s on 32 vCPUs (AMD EPYC).", "HSE06 single point with a search for lower states in our DFT code, 3 runs (259 atoms): 35 s each on one H100.", "HSE06 single point with a search for lower states in our DFT code (257 atoms): 577 s on 32 vCPUs (AMD EPYC).", "HISS single point with a search for lower states in our DFT code, 3 runs (259 atoms): 49 to 51 s each on one H100.", "HISS single point with a search for lower states in our DFT code (258 atoms): 60 s on one H200.", "HISS single point with a search for lower states in our DFT code (257 atoms): 827 s on 32 vCPUs (AMD EPYC).", "RPBE single point with a search for lower states in our DFT code, 5 runs (257 to 259 atoms): 65 to 407 s each on 16 vCPUs (AMD EPYC, Intel Xeon).", "r²SCAN+rVV10 single point with a search for lower states in our DFT code, 5 runs (257 to 259 atoms): 100 to 478 s each on 16 vCPUs (AMD EPYC, Intel Xeon).", "r²SCAN displacements of hydrogen in our DFT code, 3 runs (259 atoms): 213 to 427 s each on 16 vCPUs (Intel Xeon, Intel Xeon 6975P-C)."]}